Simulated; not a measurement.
{"formula": "K2PbBr6", "space_group": "P2_1/c", "property": "electric field gradients and quadrupole couplings", "method": {"name": "r²SCAN+rVV10", "program": "dft", "known_error": "In our tests on 74 crystals, 83 quadrupole couplings of various elements lay typically 10% from the measured ones, and within 25% four times in five, though small ones can be far off."}, "notes": ["The gradients are for atoms at rest. Vzz is the tensor's principal value of largest size. A coupling is the size of eQVzz/h, for the isotope's tabulated quadrupole moment Q (Stone, IAEA, INDC(NDS)-0833, 2021). A site's number counts its element's sites in the structure's order.", "Spin–orbit coupling is left out, which can move the gradients at and beside Pb. In our tests it moved some heavy elements' by next to nothing, and Bi's in Bi₂Se₃ by over half.", "We haven't compared a gradient at Pb with measurement, so the known error doesn't cover it.", "The remaining notes are on the crystal's structure and ground state.", "The gap of a halide in r²SCAN+rVV10 is typically 25 to 35% too narrow, by our tests."], "caution": "Some of these results are doubtful; see the notes after them.", "structure": {"cell": {"a": 7.364, "b": 7.643, "c": 12.75, "beta": 124.52}, "sites": [["K", "4e", 0.2752, 0.0733, 0.7519], ["Pb", "2a", 0, 0, 0], ["Br", "4e", 0.174, 0.0034, 0.2524], ["Br", "4e", 0.2324, 0.7029, 0.0334], ["Br", "4e", 0.3414, 0.1999, 0.0415]], "relaxed_in": "r²SCAN+rVV10", "starting_structure": "a calculated one from the Alexandria database"}, "values": {"sites": {"K": {"Vzz_1e21_V_per_m2": -0.44, "asymmetry": 0.97, "isotope": "39K", "quadrupole_coupling_size_MHz": 0.649, "highest_NQR_line_MHz": 0.372}, "Pb": {"Vzz_1e21_V_per_m2": -2.72, "asymmetry": 0.45}, "Br1": {"Vzz_1e21_V_per_m2": 39.3, "asymmetry": 0.05, "Vzz_axis": "towards a neighbouring Pb", "isotope": "79Br", "quadrupole_coupling_size_MHz": 293, "highest_NQR_line_MHz": 147}, "Br2": {"Vzz_1e21_V_per_m2": 36.9, "asymmetry": 0.07, "Vzz_axis": "towards a neighbouring Pb", "isotope": "79Br", "quadrupole_coupling_size_MHz": 276, "highest_NQR_line_MHz": 138}, "Br3": {"Vzz_1e21_V_per_m2": 36.9, "asymmetry": 0.05, "Vzz_axis": "towards a neighbouring Pb", "isotope": "79Br", "quadrupole_coupling_size_MHz": 276, "highest_NQR_line_MHz": 138}}}, "ground_state": {"method": "r²SCAN+rVV10", "program": "dft", "energy_above_hull_meV_per_atom": 41, "magnetic_order": "none"}, "notes_on_the_results": {"notes": ["By Löwdin's projections, Br1's p orbital along the axis of Vzz holds 1.54 electrons, and the two across it 1.94 each on average; Br2's p orbital along the axis of Vzz holds 1.56 electrons, and the two across it 1.94 each on average; Br3's p orbital along the axis of Vzz holds 1.56 electrons, and the two across it 1.94 each on average. These counts move charge from anions to cations, so they compare only between sites with like neighbours, and to about 0.03 electron. In our tests such counts followed large changes of a gradient, but not always those of about 10%.", "Where the asymmetry is near 1, Vzz's sign and axis say little."]}, "run_times": {"this_property": ["r²SCAN+rVV10 single point with electric field gradients (18 atoms, 72 k-points): 10 s on 16 vCPUs (Intel Xeon).", "r²SCAN+rVV10 single point (18 atoms, 72 k-points): 21 s on 16 vCPUs (Intel Xeon).", "Together these used 8.3 vCPU-minutes."]}}